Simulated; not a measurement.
{"material": "amorphous WO₃", "defect": "holes trapped by the film itself, singly and as a closed-shell pair", "method": "These results are calculated by density functional theory, in the hybrid HSE06 unless a key names another functional. The film is modelled by 6 periodic cells, with no surface, which were chosen from 7 for a low energy and a wide gap. First the learned potential PET-MAD-S 1.6 quenched them from the melt at about 70 K/ps, with springs to keep hot anions from pairing. r²SCAN then aged each by keeping whichever of over 100 local disturbances lowered it, and r²SCAN+rVV10 relaxed it to zero stress. Plain r²SCAN then relaxed its atoms once more. Each site is one cell, with the deepest trap that was found in it at each charge. A pair can lie elsewhere than a single carrier, or switch several bonds, so U needn't be one trap's. Our plane-wave PAW DFT code relaxed each charge at fixed volume and spin, first in r²SCAN (500 eV) from distorted starts and from the neighbouring charges' structures, and then in HSE06 (450 eV) from the best of those, at Γ. Spin–orbit coupling and zero-point motion are left out. Charged cells have Kumagai and Oba's correction, and vertical levels that of Gake et al., both in our own code, with the film's dielectric constants from perturbation theory in r²SCAN, at Γ in one to three of its cells.", "known_error": "In our tests, mostly on vacancies, H and main-group guests in oxides and nitrides, a site's thermodynamic level in HSE06 moved by 0.05 eV in VASP at the same structures (root mean square), by 0.2 in a cell four times as large, and by 0.2 with 60% more starts, which moved a mean of six sites by 0.1. Most hardly moved, and a few by 1 eV or more. Those starts moved HSE06's vertical levels by 0.4 eV, and formation energies in both HSE06 and r²SCAN by 0.2, apart from two sites in Si₃N₄. Where we compared them, HSE06's gaps of such cells lay from about 1.5 eV under measured ones (SiO₂ and AlN) to about 1 over (Nb₂O₅), so whether a level near an edge is in a real film's gap isn't settled.", "check_against_measurements": "In HSE06, eleven vertical levels in amorphous oxides were 0.9 eV from measured absorption, photoemission and detrapping energies (root mean square), which misses our bar of 0.6, though an absorption also has the attraction that these leave out. The error in a change was 1.2 eV, against 2.1 for predicting none. HSE06's thermodynamic levels in two silicate glasses failed against redox potentials in melts: under 80% of pairs were in order, and changes were worse than predicting none. A melt compensates each charge and these cells don't, and the errors follow the defect's charge, by about 1 eV for each unit.", "definitions": "A level is the Fermi level at which two relaxed charges are equal in energy, whatever barrier lies between them. A vertical level keeps the atoms of its first charge, and has no attraction between electron and hole. Each method's edges are its own highest filled and lowest empty levels of the same cell with nothing added. They can be tail states, and they and the film's own traps can lie on the miscoordinated atoms that a fast quench leaves. U is the level at which a charge gains an electron less that at which it loses one. A carrier counts as spread if under about half of it lies in a sphere of 15 atoms' volume. So small a cell can't hold a shallow, hydrogen-like state. A state with no unpaired electron is spin-restricted. Each method has its own state of each charge, which is the lowest that it found, except that one with a spread carrier has to be 0.7 eV lower to count. Charges that weren't tried can be lower, as the film itself can trap further carriers. A bond is any contact within 0.45 Å of the covalent radii's sum that no third atom bridges at over 80°. An atom's spin or share is that in its Voronoi cell.", "charges_tried": ["+2", "+1", "0"], "site": "4 of 6", "the_host_cells_atoms_by_number_of_bonds_in_r2scan": {"O": {"1": 19, "2": 57, "3": 5}, "W": {"4": 2, "5": 10, "6": 15}}, "structure_before_relaxing_made_from_the_r2scan_host": {"lattice_angstrom": [[11.431, 1.325, -2.055], [1.124, 13.928, 0.415], [-1.978, 0.511, 13.514]], "positions_angstrom": {"O1": [3.2, 6.25, 3.5], "O2": [7.05, 8.84, 0.23], "O3": [9.49, 2.51, 4.41], "O4": [0.54, 2.2, 6.27], "O5": [6.34, 2.39, -1.17], "O6": [10.69, 13.88, 4.27], "O7": [8.64, 14.05, 0.04], "O8": [5.62, 5.25, 11.25], "O9": [0.98, 9.41, 4.62], "O10": [8.27, 1.35, 2.01], "O11": [3.56, 6.27, 8.43], "O12": [8.55, 11.13, 5.32], "O13": [7.26, 13.14, 9.06], "O14": [10.4, 10.38, 7.37], "O15": [6.37, 2.67, 10.23], "O16": [5.33, 1.61, 7.97], "O17": [4.33, 9.61, 0.04], "O18": [4.48, 1.86, 2.09], "O19": [3.82, 9.11, 11.07], "O20": [3.67, 11.25, 3.36], "O21": [5.76, 5.22, 2.84], "O22": [-1.03, 11.6, 11.12], "O23": [11.24, 13.14, 6.63], "O24": [1.69, 2.3, 2.77], "O25": [0.17, 7.89, 0.88], "O26": [0.58, 6.69, 4.61], "O27": [1.44, 10.35, 10.63], "O28": [2.45, 7.39, 6.14], "O29": [1.41, 13.64, 7.34], "O30": [6.01, 12.01, 4.44], "O31": [4.66, 12.46, 0.79], "O32": [6.53, 11.62, 7.15], "O33": [4.87, 10.56, 9.06], "O34": [4.22, 13.76, 3.25], "O35": [3.7, 3.9, 9.62], "O36": [6.01, 10.63, 2.2], "O37": [5.68, 4.47, 7.84], "O38": [2.9, 1.15, 5.2], "O39": [2.17, 9.23, 2.4], "O40": [11.5, 11.4, 4.9], "O41": [1.48, 4.35, 5.12], "O42": [3.83, 5.21, 6.0], "O43": [-1.5, 8.32, 5.34], "O44": [10.07, 16.51, 0.05], "O45": [10.23, 1.67, 7.07], "O46": [4.93, 12.65, 12.96], "O47": [3.14, -0.08, 7.71], "O48": [6.78, 2.59, 3.75], "O49": [1.82, 11.63, 5.4], "O50": [3.94, 4.29, 1.57], "O51": [3.28, 2.9, 7.21], "O52": [2.55, 8.77, 8.72], "O53": [7.66, 11.94, 13.48], "O54": [3.45, 11.89, 10.87], "O55": [3.1, 14.53, 11.92], "O56": [1.32, 12.4, 12.23], "O57": [5.68, 14.54, 10.8], "O58": [2.41, 15.31, 9.29], "O59": [2.36, 11.25, 8.11], "O60": [0.99, 11.76, 2.71], "O61": [1.59, 10.38, 0.25], "O62": [7.95, 1.19, 8.62], "O63": [6.45, 11.77, 10.97], "O64": [7.92, 1.33, 5.91], "O65": [0.25, 7.52, 7.42], "O66": [6.55, 3.11, 1.23], "O67": [6.94, -0.07, 11.0], "O68": [8.9, 12.85, 7.01], "O69": [6.73, 13.31, 2.24], "O70": [5.19, 7.74, 2.18], "O71": [1.44, 5.14, 7.63], "O72": [2.03, 8.49, -1.16], "O73": [3.29, 6.58, 13.56], "O74": [4.15, 3.15, 4.1], "O75": [2.82, 6.93, 0.98], "O76": [1.2, 6.7, 9.9], "O77": [-1.05, 4.84, 6.06], "O78": [6.34, 14.09, 6.29], "O79": [-0.59, 3.18, 8.2], "O80": [7.76, 10.2, 9.12], "O81": [8.13, 13.72, 4.56], "W82": [-0.1, 1.39, 7.91], "W83": [6.54, 11.37, 9.06], "W84": [9.46, 15.22, 4.28], "W85": [5.48, 3.41, 2.76], "W86": [1.13, 11.89, 7.05], "W87": [3.16, 12.92, 12.4], "W88": [1.75, 8.44, 0.72], "W89": [5.01, 3.72, 10.87], "W90": [3.12, 1.65, 3.37], "W91": [6.05, 0.86, 9.54], "W92": [7.59, 1.82, 0.3], "W93": [2.4, 5.95, 5.01], "W94": [10.13, 11.55, 6.18], "W95": [0.28, 10.89, 12.04], "W96": [0.15, 8.14, 5.63], "W97": [5.65, 9.17, 1.14], "W98": [1.84, 7.11, 8.4], "W99": [6.77, 12.91, 12.43], "W100": [3.19, 10.18, 9.94], "W101": [3.9, 1.12, 6.79], "W102": [1.99, 10.71, 3.57], "W103": [5.31, 12.41, 2.5], "W104": [9.91, 14.45, 7.63], "W105": [0.3, 4.03, 6.68], "W106": [4.0, 4.58, 7.75], "W107": [4.41, 6.02, 1.5], "W108": [7.2, 12.54, 5.62]}}, "gap_in_hse06_ev": 3.85, "gap_in_r2scan_ev": 2.79, "levels": [{"charges": "+2/+1", "above_valence_edge_in_hse06_ev": 1.79, "below_conduction_edge_in_hse06_ev": 2.07, "above_valence_edge_in_r2scan_ev": 0.89}, {"charges": "+1/0", "above_valence_edge_in_hse06_ev": 1.1, "below_conduction_edge_in_hse06_ev": 2.76, "above_valence_edge_in_r2scan_ev": 0.28}, {"charges": "+2/0", "above_valence_edge_in_hse06_ev": 1.44, "below_conduction_edge_in_hse06_ev": 2.41, "above_valence_edge_in_r2scan_ev": 0.59}], "vertical_levels": [{"from_charge": "+1", "to_charge": "0", "above_valence_edge_in_hse06_ev": 3.07, "below_conduction_edge_in_hse06_ev": 0.78}], "u_by_charge_in_hse06_ev": {"+1": -0.69}, "gained_by_the_glass_itself_in_hse06_ev": 0.06, "states_in_hse06": [{"charge": "+2", "unpaired_electrons": 0, "carriers": "bound", "lowest_of_the_charges_tried_at_fermi_levels": "below 1.44 eV", "correction_included_in_hse06_ev": 0.22, "new_bonds_between_anions": ["O50–O73 at 1.46 Å"], "trapped_pairs": [{"what": "two holes, in a new bond", "mainly_on": [{"atom": "O50", "bonds": "O at 1.46, W at 1.88 Å"}, {"atom": "O73", "bonds": "O at 1.46, W at 1.85 Å"}]}], "other_minima": [{"uncorrected_energy_over_this_in_hse06_ev": 0.09, "unpaired_electrons": 0}], "unpaired_electrons_tried_in_either_method": [0], "starts": {"HSE06": 2, "r²SCAN": 22}, "largest_force_ev_per_angstrom": 0.026, "relaxed_positions_of_atoms_that_moved_over_0.15_angstrom": {"O1": [2.85, 6.02, 3.32], "O2": [8.08, 8.65, 1.09], "O5": [6.44, 2.64, -1.17], "O6": [10.78, 13.91, 4.14], "O7": [8.56, 14.19, 0.03], "O8": [5.76, 5.35, 11.06], "O10": [8.05, 1.35, 2.06], "O11": [3.37, 6.15, 8.25], "O12": [8.68, 11.02, 5.56], "O14": [10.55, 10.71, 7.79], "O17": [5.87, 9.73, -0.2], "O19": [3.85, 8.74, 10.84], "O20": [3.63, 11.01, 3.43], "O21": [5.21, 5.06, 2.83], "O22": [-0.65, 11.89, 10.99], "O24": [1.64, 1.9, 2.68], "O25": [-0.04, 7.64, 0.89], "O26": [0.33, 6.77, 4.56], "O27": [1.48, 10.06, 10.37], "O28": [2.21, 7.29, 6.04], "O30": [6.1, 11.8, 4.59], "O31": [4.72, 11.9, 0.98], "O32": [6.66, 11.58, 7.28], "O33": [5.01, 10.44, 9.09], "O34": [4.42, 13.52, 3.26], "O35": [3.87, 3.93, 9.47], "O36": [6.11, 10.19, 2.54], "O37": [5.64, 4.58, 7.44], "O38": [2.87, 0.99, 5.16], "O39": [1.63, 9.62, 2.15], "O41": [1.07, 4.39, 5.1], "O42": [3.5, 5.12, 5.85], "O43": [-1.58, 8.56, 5.32], "O44": [10.09, 16.56, 0.24], "O46": [4.89, 12.79, 12.87], "O48": [6.69, 2.62, 3.92], "O50": [3.32, 4.66, 0.86], "O52": [2.61, 8.69, 8.48], "O53": [7.62, 12.12, 13.53], "O54": [3.42, 11.47, 10.93], "O55": [2.44, 13.75, 12.09], "O56": [1.41, 11.24, 12.63], "O58": [2.45, 15.45, 9.34], "O60": [1.13, 12.18, 2.89], "O61": [0.76, 9.97, -0.43], "O64": [8.07, 1.25, 5.84], "O65": [0.11, 7.67, 7.41], "O66": [6.44, 3.18, 1.3], "O69": [6.84, 12.85, 2.23], "O70": [5.48, 7.35, 1.56], "O71": [1.05, 5.23, 7.59], "O72": [2.23, 8.2, -1.06], "O73": [2.4, 5.84, 13.63], "O74": [3.94, 3.0, 4.0], "O75": [2.84, 7.44, 1.23], "O77": [-1.44, 4.75, 6.11], "O79": [-0.78, 3.12, 8.26], "O80": [7.91, 10.27, 9.3], "O81": [8.21, 13.55, 4.62], "W83": [6.65, 11.36, 9.17], "W85": [5.45, 3.23, 2.86], "W87": [3.14, 12.31, 12.57], "W88": [1.3, 8.6, 0.65], "W89": [5.1, 3.83, 10.79], "W90": [3.09, 1.39, 3.33], "W93": [2.06, 5.86, 4.92], "W94": [10.2, 11.59, 6.34], "W95": [0.23, 10.39, 11.64], "W96": [0.04, 8.26, 5.59], "W97": [6.43, 8.95, 1.25], "W98": [1.71, 7.1, 8.28], "W100": [3.34, 9.93, 9.79], "W102": [1.89, 10.86, 3.59], "W103": [5.43, 12.04, 2.64], "W104": [10.0, 14.51, 7.73], "W105": [-0.06, 4.05, 6.77], "W106": [3.97, 4.53, 7.57], "W107": [4.02, 6.19, 1.72]}}, {"charge": "+1", "unpaired_electrons": 1, "carriers": "bound", "correction_included_in_hse06_ev": 0.04, "atoms_with_most_spin": [{"atom": "O50", "spin": 0.88, "bonds": "W at 1.93, W at 2.49 Å"}, {"atom": "O73", "spin": 0.2, "bonds": "W at 1.69 Å"}], "other_minima": [{"uncorrected_energy_over_this_in_hse06_ev": 0.14, "unpaired_electrons": 1}, {"uncorrected_energy_over_this_in_hse06_ev": 0.35, "unpaired_electrons": 1}, {"uncorrected_energy_over_this_in_hse06_ev": 1.42, "unpaired_electrons": 1}], "unpaired_electrons_tried_in_either_method": [1], "starts": {"HSE06": 9, "r²SCAN": 15}, "largest_force_ev_per_angstrom": 0.029, "relaxed_positions_of_atoms_that_moved_over_0.15_angstrom": {"O1": [2.96, 6.2, 3.44], "O2": [7.94, 8.49, 1.22], "O5": [6.36, 2.55, -1.2], "O8": [5.72, 5.32, 11.15], "O10": [8.05, 1.38, 2.05], "O11": [3.37, 6.16, 8.29], "O12": [8.64, 11.05, 5.56], "O14": [10.55, 10.71, 7.75], "O17": [5.79, 9.71, -0.08], "O19": [3.82, 8.75, 10.87], "O20": [3.64, 10.97, 3.44], "O21": [5.41, 5.11, 2.85], "O22": [-0.66, 11.91, 10.99], "O23": [11.24, 13.24, 6.49], "O24": [1.58, 1.92, 2.75], "O25": [-0.06, 7.59, 0.79], "O26": [0.35, 6.74, 4.62], "O27": [1.48, 10.13, 10.4], "O28": [2.25, 7.37, 6.08], "O30": [6.04, 11.88, 4.65], "O31": [4.73, 11.93, 1.02], "O32": [6.64, 11.6, 7.31], "O33": [4.98, 10.46, 9.11], "O34": [4.3, 13.52, 3.33], "O35": [3.85, 3.93, 9.5], "O36": [6.21, 10.33, 2.62], "O37": [5.67, 4.59, 7.55], "O39": [1.78, 9.41, 2.14], "O41": [1.21, 4.37, 5.01], "O42": [3.6, 5.17, 5.89], "O43": [-1.61, 8.5, 5.33], "O44": [9.99, 16.62, 0.22], "O48": [6.64, 2.61, 3.85], "O50": [3.42, 4.26, 1.62], "O52": [2.57, 8.69, 8.52], "O53": [7.69, 12.11, 13.55], "O54": [3.45, 11.47, 10.98], "O55": [2.57, 13.77, 12.14], "O56": [1.43, 11.3, 12.66], "O60": [1.13, 12.01, 2.74], "O61": [0.88, 9.95, -0.35], "O65": [0.09, 7.67, 7.42], "O66": [6.34, 3.12, 1.25], "O69": [6.76, 13.03, 2.31], "O70": [5.26, 7.56, 1.92], "O71": [1.09, 5.25, 7.46], "O72": [2.25, 8.2, -1.14], "O73": [2.79, 6.12, 13.56], "O74": [3.92, 3.04, 4.03], "O75": [2.7, 7.07, 1.06], "O77": [-1.37, 4.69, 5.93], "O79": [-0.72, 3.17, 8.12], "O80": [7.87, 10.24, 9.3], "O81": [8.17, 13.59, 4.63], "W83": [6.63, 11.36, 9.2], "W85": [5.36, 3.29, 2.84], "W87": [3.2, 12.3, 12.63], "W88": [1.38, 8.43, 0.62], "W90": [3.05, 1.42, 3.36], "W93": [2.16, 5.92, 4.95], "W94": [10.19, 11.61, 6.33], "W95": [0.22, 10.46, 11.7], "W96": [0.02, 8.24, 5.6], "W97": [6.34, 8.98, 1.41], "W98": [1.7, 7.09, 8.27], "W100": [3.3, 9.94, 9.82], "W103": [5.4, 12.12, 2.69], "W105": [0.03, 4.04, 6.59], "W107": [4.13, 6.06, 1.54]}}, {"charge": "0", "unpaired_electrons": 0, "lowest_of_the_charges_tried_at_fermi_levels": "above 1.44 eV", "other_minima": [{"uncorrected_energy_over_this_in_hse06_ev": 0.06, "unpaired_electrons": 0}], "unpaired_electrons_tried_in_either_method": [0], "starts": {"HSE06": 2, "r²SCAN": 6}, "largest_force_ev_per_angstrom": 0.031, "relaxed_positions_of_atoms_that_moved_over_0.15_angstrom": {"O2": [7.83, 8.62, 1.1], "O8": [5.78, 5.27, 11.22], "O14": [10.46, 10.48, 7.46], "O17": [5.52, 9.79, 0.0], "O19": [3.73, 8.86, 10.96], "O20": [3.69, 11.08, 3.47], "O22": [-0.86, 11.77, 11.05], "O24": [1.69, 2.16, 2.73], "O25": [0.16, 7.56, 0.79], "O30": [5.98, 11.99, 4.66], "O31": [4.78, 12.13, 1.03], "O32": [6.58, 11.61, 7.29], "O36": [6.26, 10.51, 2.6], "O37": [5.71, 4.61, 7.72], "O39": [2.02, 9.28, 2.28], "O46": [5.11, 12.58, 13.04], "O53": [7.88, 12.06, 13.5], "O54": [3.46, 11.6, 11.02], "O55": [2.96, 14.02, 12.18], "O56": [1.42, 11.79, 12.64], "O60": [1.13, 11.87, 2.7], "O61": [1.15, 10.08, -0.01], "O69": [6.78, 13.21, 2.37], "O71": [1.22, 5.2, 7.52], "O72": [2.36, 8.35, -1.07], "O77": [-1.2, 4.69, 5.91], "W87": [3.32, 12.45, 12.66], "W88": [1.65, 8.32, 0.72], "W95": [0.22, 10.71, 11.97], "W97": [6.25, 9.1, 1.45], "W99": [6.92, 12.98, 12.48], "W100": [3.16, 10.03, 9.92], "W103": [5.42, 12.28, 2.71], "W105": [0.18, 4.02, 6.57], "W108": [7.23, 12.55, 5.77]}}]}